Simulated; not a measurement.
{"material": "amorphous SiO₂/largely crystalline HfO₂ with an oxide layer of La", "family": "dipole layers between amorphous silica and largely crystalline hafnia", "design": {"dopant": "La", "codopant": null, "share": 50}, "added_cations_1e14_per_cm2": {"La": 7.26}, "method": "Learned potentials made this structure. NEP89 quenched the two films, and PET-MAD relaxed them, and then, with every mass set to 25 u, melted the middle of the stack at 5000 K, held it at 3200 K for 4.5 ps, cooled it to 1400 K in 9 ps and then to 100 K, and relaxed it. r²SCAN at 500 eV (PAW, Γ point, dipole correction) then relaxed it for up to 12 steps, towards 0.12 eV/Å. Atoms tagged 0 stayed where the potentials put them, and those tagged 2 moved as one body. The undoped stacks' and crystalline oxides' values were calculated beforehand in the DFT code, with the same PAW files. A threshold shift is the vacuum step of a blank, which is the same stack with a layer of HfO₂, less this stack's.", "check_against_measurements": "This method missed its check: for six elements, differences between mean shifts were 0.32 V off, where 0.25 was allowed and predicting no change gives 0.44. That supports a large change's direction, and not its size. The other quantities are unchecked.", "limits": "There is no silicon channel, gate metal or fixed charge, and the layer was put at the interface by hand. The potentials have no explicit long-range electrostatics. PET-MAD's energies favour large dipoles more than r²SCAN's do, so it probably exaggerates differences between layers. The slab's free faces can set its gap. The melt's height is fixed by an assumed volume for each oxide, which the added thickness mostly repeats.", "note": "This is one small glass. Its step scatters from glass to glass by 0.6 to 1.2 V, depending on the layer, so only the mean of many is a prediction. A state's shares are as the DFT code divides it among the atoms, and another division would give other shares.", "zero_of_the_shifts": "The blank only adds HfO₂ to HfO₂, which should shift nothing, yet its vacuum step lies 0.26 ± 0.05 V from that of the stack with no layer, for an unknown cause. So the zero of these shifts is unsure by about that much, and those from the blank were mostly more negative than the measured ones.", "threshold_shift_of_all_cells_V": {"mean": -0.573, "standard_error": 0.06, "cells": 127, "mean_from_the_stack_with_no_layer": -0.309}, "r2SCAN": {"vacuum_step_hafnia_less_silica_eV": -1.069, "slab_gap_eV": 4.171, "highest_filled_state_shares": {"Si": 0.0, "O": 0.94, "Hf": 0.02, "La": 0.03}, "lowest_empty_state_shares": {"Si": 0.0, "O": 0.4, "Hf": 0.54, "La": 0.06}, "threshold_shift_V": -0.709, "largest_force_left_eV_per_angstrom": 0.119, "dopants": {"La": {"effective_coordination_number": 5.57, "oxygen_bond_angstrom": 2.428, "share_of_its_oxygens_on_Si": 0.55, "share_of_its_oxygens_on_Hf": 0.55}}, "Si_O_Si_bridges": 40, "oxygens_on_one_Si": 16, "O_O_bonds": 0}, "structure_from_the_learned_potentials": {"cell_angstrom": [10.5, 10.5, 30.0], "elements": "Si O O Si O O O O O O O O O O Si O O O O Si O Si O Si O O O Si O O Si O Si Si O O O O O Si O O Si Si Si Si Si O O O O O O Si Si O O O Si Si Si Si O O O O O O Si Si O O O O O Hf O O Hf Hf O O O Hf Hf O Hf O Hf O O Hf O O O O O O O O O O Hf Hf O Hf O Hf Hf Hf O O Hf O O O O O O O O Hf O O O O O O Hf O O Hf O Hf Hf O Hf O Hf Hf Hf O O O La O O La O O La O La O La O La O O O La O O La", "tags": "01100000110010110111111101010010011001101110101111100110110000110000011012222112121222122211122222122121112111112111221112112121122211112221212211111111111111111111", "positions_angstrom": [[5.218, 5.362, 8.162], [4.527, 7.052, 13.608], [8.578, 3.604, 9.618], [4.324, 3.213, 6.274], [1.137, 1.319, 6.089], [6.629, 0.207, 6.292], [0.399, 10.289, 8.243], [4.559, 6.758, 7.603], [3.356, 3.55, 10.205], [2.659, 1.745, 12.661], [2.836, 3.386, 5.632], [2.194, 7.564, 6.819], [0.98, 8.275, 10.009], [7.838, 1.337, 8.409], [1.879, 3.106, 9.561], [9.435, 6.037, 10.288], [4.456, 1.588, 6.402], [9.136, 9.495, 10.011], [6.999, 8.602, 14.487], [9.385, 1.028, 13.778], [5.245, 5.365, 9.775], [4.438, 9.797, 9.604], [3.661, 0.33, 10.578], [4.964, 3.865, 10.538], [0.028, 6.51, 5.671], [7.856, 0.566, 14.191], [10.154, 7.907, 7.824], [1.184, 8.353, 11.617], [5.563, 3.87, 5.397], [4.366, 4.037, 7.696], [2.349, 0.787, 11.415], [4.326, 9.26, 6.451], [7.028, 4.199, 6.099], [9.696, 4.772, 9.302], [2.466, 8.039, 14.761], [3.38, 8.829, 8.815], [7.637, 2.713, 6.307], [5.415, 8.825, 10.387], [6.543, 1.245, 19.194], [1.472, 2.885, 6.368], [2.372, 7.361, 12.127], [7.406, 9.552, 12.067], [6.836, 9.913, 13.579], [0.607, 7.782, 6.501], [2.903, 6.957, 13.648], [0.201, 0.11, 6.622], [8.542, 10.392, 11.238], [7.859, 6.396, 12.352], [10.346, 0.37, 14.9], [9.974, 5.098, 12.781], [5.321, 10.412, 13.712], [1.792, 2.91, 7.959], [9.182, 0.542, 6.311], [9.437, 6.343, 11.927], [7.556, 2.328, 9.648], [9.522, 5.233, 7.72], [6.012, 2.845, 9.779], [1.466, 1.753, 10.38], [10.381, 8.952, 9.056], [7.81, 1.194, 6.807], [5.103, 0.162, 6.844], [3.623, 8.076, 7.39], [0.685, 4.222, 9.782], [7.869, 1.341, 10.895], [5.194, 0.178, 8.451], [0.514, 9.245, 5.787], [6.644, 5.122, 7.394], [0.252, 3.848, 5.895], [9.777, 5.136, 6.133], [6.48, 1.203, 17.547], [5.443, 4.181, 12.023], [8.309, 4.967, 5.411], [1.942, 2.356, 15.226], [5.46, 8.446, 22.778], [5.461, 5.726, 22.594], [1.963, 6.981, 24.175], [1.962, 5.727, 22.594], [5.711, 4.796, 18.41], [8.813, 5.676, 20.47], [5.458, 1.726, 24.167], [3.998, 6.796, 20.147], [3.708, 0.432, 24.532], [3.624, 9.646, 20.991], [7.209, 9.563, 23.064], [0.21, 4.318, 23.081], [1.957, 3.201, 22.785], [1.363, 0.668, 16.289], [7.206, 2.873, 24.601], [8.957, 1.726, 24.169], [8.96, 3.204, 22.788], [9.424, 2.624, 13.708], [3.436, 8.456, 19.17], [0.229, 4.918, 20.843], [7.209, 8.127, 24.597], [1.953, 0.477, 22.58], [8.964, 5.732, 22.6], [8.956, 0.479, 22.581], [1.962, 8.448, 22.777], [6.998, 6.853, 20.263], [0.208, 2.872, 24.603], [5.458, 0.475, 22.579], [5.721, 3.608, 14.879], [3.71, 4.316, 23.074], [0.367, 3.635, 18.507], [0.481, 9.37, 17.107], [5.489, 5.353, 20.295], [3.711, 8.129, 24.596], [2.193, 5.658, 20.414], [5.256, 0.333, 20.489], [1.986, 0.86, 20.504], [9.384, 7.228, 19.22], [2.066, 10.056, 18.961], [5.461, 6.979, 24.176], [3.775, 1.643, 20.281], [1.584, 7.432, 19.461], [5.166, 2.018, 17.0], [7.206, 0.431, 24.536], [3.713, 5.684, 24.548], [9.836, 7.202, 16.065], [5.336, 9.253, 19.083], [0.492, 2.173, 20.176], [3.711, 9.564, 23.06], [7.239, 4.397, 20.98], [3.75, 4.45, 20.985], [7.211, 5.684, 24.554], [0.209, 9.932, 20.841], [8.961, 8.45, 22.786], [8.828, 9.796, 18.744], [0.207, 8.914, 19.06], [5.46, 3.2, 22.782], [0.218, 5.685, 24.557], [1.956, 1.726, 24.168], [7.167, 9.826, 20.941], [7.252, 8.507, 19.158], [6.294, 3.776, 16.794], [7.731, 4.948, 15.887], [0.212, 9.566, 23.062], [0.205, 0.431, 24.537], [8.963, 6.982, 24.182], [8.829, 5.957, 17.175], [7.21, 4.318, 23.079], [0.588, 1.906, 17.595], [3.708, 2.873, 24.597], [0.215, 8.129, 24.596], [4.714, 8.782, 15.644], [2.025, 4.674, 18.719], [0.077, 4.831, 16.869], [5.788, 7.125, 11.712], [2.31, 5.541, 14.192], [10.272, 7.746, 12.214], [8.728, 9.261, 16.109], [3.526, 7.732, 17.343], [8.831, 1.12, 20.308], [7.432, 7.542, 17.405], [1.158, 3.588, 13.499], [6.628, 10.244, 16.903], [7.555, 4.241, 13.584], [8.964, 4.518, 18.824], [1.599, 9.901, 11.903], [7.633, 2.308, 17.151], [1.595, 6.62, 16.449], [9.666, 0.317, 12.333], [3.247, 0.083, 15.965], [4.162, 1.817, 14.632]]}, "structure_after_r2SCAN": {"cell_angstrom": [10.5, 10.5, 30.0], "elements": "Si O O Si O O O O O O O O O O Si O O O O Si O Si O Si O O O Si O O Si O Si Si O O O O O Si O O Si Si Si Si Si O O O O O O Si Si O O O Si Si Si Si O O O O O O Si Si O O O O O Hf O O Hf Hf O O O Hf Hf O Hf O Hf O O Hf O O O O O O O O O O Hf Hf O Hf O Hf Hf Hf O O Hf O O O O O O O O Hf O O O O O O Hf O O Hf O Hf Hf O Hf O Hf Hf Hf O O O La O O La O O La O La O La O La O O O La O O La", "tags": "01100000110010110111111101010010011001101110101111100110110000110000011012222112121222122211122222122121112111112111221112112121122211112221212211111111111111111111", "positions_angstrom": [[5.218, 5.362, 8.162], [4.518, 6.906, 13.55], [8.544, 3.606, 9.608], [4.324, 3.213, 6.274], [1.137, 1.319, 6.089], [6.629, 0.207, 6.292], [0.399, 10.289, 8.243], [4.559, 6.758, 7.603], [3.349, 3.534, 10.204], [2.684, 1.686, 12.632], [2.836, 3.386, 5.632], [2.194, 7.564, 6.819], [0.97, 8.252, 9.997], [7.838, 1.337, 8.409], [1.88, 3.059, 9.565], [9.456, 6.017, 10.266], [4.456, 1.588, 6.402], [9.114, 9.473, 9.977], [6.962, 8.417, 14.331], [9.36, 0.867, 13.784], [5.248, 5.335, 9.773], [4.483, 9.748, 9.595], [3.736, 0.247, 10.624], [4.958, 3.836, 10.532], [0.028, 6.51, 5.671], [7.836, 0.403, 14.19], [10.154, 7.907, 7.824], [1.198, 8.284, 11.599], [5.563, 3.87, 5.397], [4.366, 4.037, 7.696], [2.392, 0.708, 11.399], [4.326, 9.26, 6.451], [7.028, 4.199, 6.099], [9.694, 4.74, 9.295], [2.439, 7.886, 14.679], [3.38, 8.829, 8.815], [7.637, 2.713, 6.307], [5.474, 8.733, 10.297], [6.576, 0.87, 19.13], [1.472, 2.885, 6.368], [2.391, 7.263, 12.042], [7.36, 9.524, 11.994], [6.81, 9.799, 13.526], [0.607, 7.782, 6.501], [2.896, 6.821, 13.557], [0.201, 0.11, 6.622], [8.524, 10.361, 11.206], [7.894, 6.29, 12.353], [10.316, 0.157, 14.871], [9.994, 4.954, 12.698], [5.298, 10.29, 13.672], [1.792, 2.91, 7.959], [9.182, 0.542, 6.311], [9.464, 6.247, 11.91], [7.546, 2.315, 9.647], [9.522, 5.233, 7.72], [5.998, 2.809, 9.774], [1.519, 1.668, 10.346], [10.381, 8.952, 9.056], [7.81, 1.194, 6.807], [5.103, 0.162, 6.844], [3.623, 8.076, 7.39], [0.658, 4.142, 9.792], [7.897, 1.342, 10.896], [5.194, 0.178, 8.451], [0.514, 9.245, 5.787], [6.644, 5.122, 7.394], [0.252, 3.848, 5.895], [9.777, 5.136, 6.133], [6.526, 0.894, 17.48], [5.465, 4.145, 12.008], [8.309, 4.967, 5.411], [1.906, 2.125, 15.202], [5.495, 8.045, 22.699], [5.496, 5.326, 22.515], [1.998, 6.581, 24.096], [1.997, 5.327, 22.515], [5.764, 4.509, 18.344], [8.826, 5.3, 20.391], [5.493, 1.325, 24.088], [4.026, 6.429, 20.074], [3.743, 0.032, 24.453], [3.658, 9.257, 20.913], [7.244, 9.163, 22.985], [0.245, 3.918, 23.002], [1.992, 2.8, 22.706], [1.36, 0.41, 16.224], [7.242, 2.473, 24.522], [8.992, 1.326, 24.091], [8.995, 2.804, 22.71], [9.404, 2.465, 13.724], [3.475, 8.081, 19.093], [0.264, 4.544, 20.722], [7.244, 7.727, 24.518], [1.988, 0.077, 22.501], [8.999, 5.332, 22.521], [8.992, 0.078, 22.502], [1.997, 8.047, 22.698], [7.037, 6.484, 20.209], [0.243, 2.472, 24.524], [5.493, 0.075, 22.501], [5.736, 3.43, 14.878], [3.745, 3.915, 22.995], [0.405, 3.326, 18.485], [0.512, 9.057, 17.016], [5.524, 4.992, 20.238], [3.746, 7.729, 24.517], [2.245, 5.286, 20.331], [5.293, -0.058, 20.408], [2.025, 0.474, 20.435], [9.398, 6.878, 19.147], [2.098, 9.681, 18.892], [5.496, 6.579, 24.097], [3.81, 1.243, 20.201], [1.614, 7.041, 19.302], [5.23, 1.747, 16.958], [7.242, 0.031, 24.458], [3.748, 5.284, 24.47], [9.837, 6.91, 15.953], [5.381, 8.871, 19.009], [0.515, 1.793, 20.149], [3.746, 9.164, 22.981], [7.271, 4.011, 20.906], [3.796, 4.077, 20.915], [7.246, 5.284, 24.475], [0.25, 9.534, 20.765], [8.996, 8.05, 22.707], [8.869, 9.443, 18.655], [0.251, 8.563, 18.961], [5.495, 2.8, 22.703], [0.253, 5.285, 24.478], [1.992, 1.325, 24.089], [7.207, 9.44, 20.867], [7.306, 8.135, 19.097], [6.391, 3.478, 16.764], [7.825, 4.639, 15.857], [0.247, 9.166, 22.983], [0.24, 0.031, 24.458], [8.998, 6.582, 24.103], [8.901, 5.677, 17.134], [7.245, 3.918, 23.0], [0.606, 1.596, 17.582], [3.743, 2.473, 24.518], [0.25, 7.728, 24.517], [4.726, 8.586, 15.58], [2.122, 4.24, 18.698], [0.173, 4.598, 16.891], [5.841, 7.082, 11.701], [2.31, 5.388, 14.077], [10.304, 7.646, 12.217], [8.738, 8.964, 16.013], [3.598, 7.415, 17.251], [8.874, 0.741, 20.232], [7.47, 7.24, 17.318], [1.129, 3.424, 13.481], [6.63, 9.94, 16.815], [7.549, 4.104, 13.544], [8.958, 4.174, 18.743], [1.63, 9.83, 11.897], [7.708, 1.972, 17.113], [1.62, 6.426, 16.347], [9.655, 0.203, 12.32], [3.256, -0.123, 15.925], [4.141, 1.659, 14.639]]}, "run_times": ["melt and quench of 2 cells with the learned potential PET-MAD, 64 runs (164 atoms): 2,375 to 5,383 s each on 4 vCPUs (AMD EPYC, Intel Xeon).", "r²SCAN relaxation, 128 runs (164 atoms): 133 to 978 s each on 16 vCPUs (AMD EPYC, Intel Xeon).", "HSE06 single point, 4 runs (164 atoms): 462 to 799 s each on 16 vCPUs (AMD EPYC, Intel Xeon)."]}